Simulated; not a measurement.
{"formula": "Ca2Cu[B(OH)4]2(OH)4", "space_group": "P-1", "property": "infrared spectrum", "method": {"name": "r²SCAN, from the harmonic vibrations at Γ and the Born charges, with those charges from Berry phases, and with the electronic permittivity in HSE06", "program": "dft", "known_error": "In our tests of r²SCAN on 200 measured infrared and Raman lines of 41 crystals, half of the frequencies were within 1.6% and nine in ten within 7%, soft ones worst, but no intensity was compared with a measurement; none of those tests was on a magnet."}, "notes": ["In our tests HSE06's electronic permittivity was 5% below the measured one in MnO, and 7 to 25% below PBEsol+U's in four oxides.", "By symmetry, the optical modes are 42Ag, seen in Raman spectra alone; and 42Au, seen in infrared spectra alone.", "Only a few kinds of bond are examined in naming a mode's motion, so it may also stretch others.", "The lines are at their harmonic, transverse frequencies, and a negative one is imaginary. Stability away from Γ wasn't calculated. Intensities are areas, averaged over directions and for a mole of the formula as it's written. A relative one has the largest as 100, and is null where symmetry forbids the line. Only the main shares of the kinetic energy are given.", "Harmonic stretches of bonds to H lie several per cent above the real ones.", "The remaining notes are on the crystal's structure and ground state.", "A real form can lie above another if it is made at high pressure or temperature. DFT can also misrank two forms, as r²SCAN puts rutile above anatase, and hcp Co above bcc.", "r²SCAN can choose the wrong magnetic order, or give one to a crystal that really has none."], "caution": "Some of these results are doubtful; see the notes after them.", "structure": {"cell": {"a": 5.666, "b": 5.692, "c": 8.032, "alpha": 83.28, "beta": 70.84, "gamma": 89.14}, "sites": [["Ca", "2i", 0.2235, 0.4957, 0.7619], ["Cu", "1a", 0, 0, 0], ["H", "2i", 0.0489, 0.0452, 0.6285], ["H", "2i", 0.2029, 0.2277, 0.1759], ["H", "2i", 0.1928, 0.636, 0.3794], ["H", "2i", 0.3021, 0.7091, 0.0417], ["H", "2i", 0.4391, 0.06, 0.8983], ["H", "2i", 0.4819, -0.0044, 0.3835], ["B", "2i", 0.2499, 0.2824, 0.4095], ["O", "2i", 0.1038, 0.2119, 0.5969], ["O", "2i", 0.0948, 0.2432, 0.2981], ["O", "2i", 0.1453, 0.6932, 0.0205], ["O", "2i", 0.3153, 0.1735, 0.9475], ["O", "2i", 0.3246, 0.5328, 0.3954], ["O", "2i", 0.4896, 0.1638, 0.3494]], "relaxed_in": "r²SCAN", "starting_structure": "a measured one from the Crystallography Open Database"}, "values": {"infrared_active_lines": 42, "strongest_line_cm-1": null, "as_calculated_for_the_unstable_structure": {"strongest_line_cm-1": 3395, "its_intensity_km_per_mol": 2973, "total_intensity_km_per_mol": 19497, "highest_polar_longitudinal_frequency_cm-1": 3804, "lines": [{"frequency_cm-1": -297, "symmetry": "Au", "relative_intensity": 35, "raman_active": false, "kinetic_energy": "H 88%", "motion": "bends H₄BO₄ groups"}, {"frequency_cm-1": 99, "symmetry": "Au", "relative_intensity": 0, "raman_active": false, "kinetic_energy": "O 53%, Cu 36%"}, {"frequency_cm-1": 120, "symmetry": "Ag", "relative_intensity": null, "raman_active": true, "kinetic_energy": "O 74%, Ca 22%"}, {"frequency_cm-1": 129, "symmetry": "Au", "relative_intensity": 0, "raman_active": false, "kinetic_energy": "O 56%, Cu 31%"}, {"frequency_cm-1": 133, "symmetry": "Ag", "relative_intensity": null, "raman_active": true, "kinetic_energy": "O 55%, Ca 37%"}, {"frequency_cm-1": 144, "symmetry": "Ag", "relative_intensity": null, "raman_active": true, "kinetic_energy": "O 85%", "motion": "turns H₄BO₄ groups"}, {"frequency_cm-1": 147, "symmetry": "Au", "relative_intensity": 1, "raman_active": false, "kinetic_energy": "Cu 48%, O 42%"}, {"frequency_cm-1": 161, "symmetry": "Au", "relative_intensity": 3, "raman_active": false, "kinetic_energy": "O 48%, Ca 28%, Cu 20%"}, {"frequency_cm-1": 162, "symmetry": "Au", "relative_intensity": 4, "raman_active": false, "kinetic_energy": "O 66%, Ca 17%", "motion": "turns H₄BO₄ groups"}, {"frequency_cm-1": 166, "symmetry": "Ag", "relative_intensity": null, "raman_active": true, "kinetic_energy": "O 72%, Ca 16%", "motion": "shifts H₄BO₄ groups"}, {"frequency_cm-1": 185, "symmetry": "Ag", "relative_intensity": null, "raman_active": true, "kinetic_energy": "O 72%, Ca 20%"}, {"frequency_cm-1": 207, "symmetry": "Ag", "relative_intensity": null, "raman_active": true, "kinetic_energy": "O 68%, Ca 21%"}, {"frequency_cm-1": 210, "symmetry": "Ag", "relative_intensity": null, "raman_active": true, "kinetic_energy": "O 57%, Ca 37%"}, {"frequency_cm-1": 212, "symmetry": "Au", "relative_intensity": 3, "raman_active": false, "kinetic_energy": "O 76%"}, {"frequency_cm-1": 215, "symmetry": "Au", "relative_intensity": 3, "raman_active": false, "kinetic_energy": "O 63%, Ca 25%"}, {"frequency_cm-1": 225, "symmetry": "Ag", "relative_intensity": null, "raman_active": true, "kinetic_energy": "O 55%, Ca 33%"}, {"frequency_cm-1": 237, "symmetry": "Au", "relative_intensity": 8, "raman_active": false, "kinetic_energy": "Ca 47%, O 42%"}, {"frequency_cm-1": 240, "symmetry": "Au", "relative_intensity": 5, "raman_active": false, "kinetic_energy": "O 63%, Ca 24%"}, {"frequency_cm-1": 249, "symmetry": "Ag", "relative_intensity": null, "raman_active": true, "kinetic_energy": "O 78%"}, {"frequency_cm-1": 260, "symmetry": "Au", "relative_intensity": 1, "raman_active": false, "kinetic_energy": "O 62%, Ca 16%"}, {"frequency_cm-1": 263, "symmetry": "Ag", "relative_intensity": null, "raman_active": true, "kinetic_energy": "O 65%, Ca 27%"}, {"frequency_cm-1": 280, "symmetry": "Ag", "relative_intensity": null, "raman_active": true, "kinetic_energy": "O 74%, Ca 20%", "motion": "shifts OH groups"}, {"frequency_cm-1": 289, "symmetry": "Ag", "relative_intensity": null, "raman_active": true, "kinetic_energy": "O 69%, Ca 27%", "motion": "shifts OH groups"}, {"frequency_cm-1": 301, "symmetry": "Au", "relative_intensity": 7, "raman_active": false, "kinetic_energy": "O 65%, Ca 28%", "motion": "shifts OH groups"}, {"frequency_cm-1": 333, "symmetry": "Ag", "relative_intensity": null, "raman_active": true, "kinetic_energy": "O 91%", "motion": "shifts OH groups"}, {"frequency_cm-1": 336, "symmetry": "Au", "relative_intensity": 6, "raman_active": false, "kinetic_energy": "O 73%", "motion": "shifts OH groups"}, {"frequency_cm-1": 343, "symmetry": "Au", "relative_intensity": 9, "raman_active": false, "kinetic_energy": "O 75%", "motion": "shifts OH groups"}, {"frequency_cm-1": 371, "symmetry": "Ag", "relative_intensity": null, "raman_active": true, "kinetic_energy": "O 85%", "motion": "shifts OH groups"}, {"frequency_cm-1": 384, "symmetry": "Ag", "relative_intensity": null, "raman_active": true, "kinetic_energy": "O 90%", "motion": "bends H₄BO₄ groups"}, {"frequency_cm-1": 406, "symmetry": "Au", "relative_intensity": 0, "raman_active": false, "kinetic_energy": "O 90%", "motion": "bends H₄BO₄ groups"}, {"frequency_cm-1": 420, "symmetry": "Ag", "relative_intensity": null, "raman_active": true, "kinetic_energy": "O 86%", "motion": "bends H₄BO₄ groups"}, {"frequency_cm-1": 441, "symmetry": "Au", "relative_intensity": 5, "raman_active": false, "kinetic_energy": "O 70%, Cu 16%", "motion": "stretches Cu–O"}, {"frequency_cm-1": 443, "symmetry": "Au", "relative_intensity": 4, "raman_active": false, "kinetic_energy": "O 78%", "motion": "bends H₄BO₄ groups"}, {"frequency_cm-1": 473, "symmetry": "Ag", "relative_intensity": null, "raman_active": true, "kinetic_energy": "O 96%", "motion": "shifts OH groups"}, {"frequency_cm-1": 486, "symmetry": "Au", "relative_intensity": 8, "raman_active": false, "kinetic_energy": "O 70%, Cu 24%", "motion": "shifts OH groups"}, {"frequency_cm-1": 513, "symmetry": "Au", "relative_intensity": 3, "raman_active": false, "kinetic_energy": "O 77%, H 15%", "motion": "bends H₄BO₄ groups"}, {"frequency_cm-1": 520, "symmetry": "Ag", "relative_intensity": null, "raman_active": true, "kinetic_energy": "O 78%, H 17%", "motion": "bends H₄BO₄ groups"}, {"frequency_cm-1": 545, "symmetry": "Ag", "relative_intensity": null, "raman_active": true, "kinetic_energy": "O 78%", "motion": "bends H₄BO₄ groups"}, {"frequency_cm-1": 549, "symmetry": "Au", "relative_intensity": 0, "raman_active": false, "kinetic_energy": "O 67%, H 27%", "motion": "bends H₄BO₄ groups"}, {"frequency_cm-1": 551, "symmetry": "Ag", "relative_intensity": null, "raman_active": true, "kinetic_energy": "O 82%", "motion": "bends H₄BO₄ groups"}, {"frequency_cm-1": 558, "symmetry": "Au", "relative_intensity": 0, "raman_active": false, "kinetic_energy": "O 83%", "motion": "bends H₄BO₄ groups"}, {"frequency_cm-1": 566, "symmetry": "Au", "relative_intensity": 2, "raman_active": false, "kinetic_energy": "H 55%, O 38%"}, {"frequency_cm-1": 578, "symmetry": "Ag", "relative_intensity": null, "raman_active": true, "kinetic_energy": "H 83%, O 15%", "motion": "turns OH groups"}, {"frequency_cm-1": 604, "symmetry": "Au", "relative_intensity": 29, "raman_active": false, "kinetic_energy": "H 88%", "motion": "turns OH groups"}, {"frequency_cm-1": 671, "symmetry": "Ag", "relative_intensity": null, "raman_active": true, "kinetic_energy": "H 93%", "motion": "bends H₄BO₄ groups"}, {"frequency_cm-1": 743, "symmetry": "Ag", "relative_intensity": null, "raman_active": true, "kinetic_energy": "H 66%, O 34%"}, {"frequency_cm-1": 750, "symmetry": "Au", "relative_intensity": 12, "raman_active": false, "kinetic_energy": "H 50%, O 50%"}, {"frequency_cm-1": 763, "symmetry": "Au", "relative_intensity": 11, "raman_active": false, "kinetic_energy": "H 60%, O 39%", "motion": "turns OH groups"}, {"frequency_cm-1": 763, "symmetry": "Ag", "relative_intensity": null, "raman_active": true, "kinetic_energy": "O 64%, H 35%", "motion": "stretches B–O symmetrically"}, {"frequency_cm-1": 781, "symmetry": "Au", "relative_intensity": 12, "raman_active": false, "kinetic_energy": "H 92%", "motion": "bends H₄BO₄ groups"}, {"frequency_cm-1": 786, "symmetry": "Au", "relative_intensity": 18, "raman_active": false, "kinetic_energy": "H 76%, O 22%", "motion": "bends H₄BO₄ groups"}, {"frequency_cm-1": 794, "symmetry": "Ag", "relative_intensity": null, "raman_active": true, "kinetic_energy": "H 93%", "motion": "turns OH groups"}, {"frequency_cm-1": 819, "symmetry": "Ag", "relative_intensity": null, "raman_active": true, "kinetic_energy": "H 88%"}, {"frequency_cm-1": 834, "symmetry": "Ag", "relative_intensity": null, "raman_active": true, "kinetic_energy": "H 92%", "motion": "bends H₄BO₄ groups"}, {"frequency_cm-1": 864, "symmetry": "Ag", "relative_intensity": null, "raman_active": true, "kinetic_energy": "H 90%", "motion": "bends H₄BO₄ groups"}, {"frequency_cm-1": 878, "symmetry": "Au", "relative_intensity": 7, "raman_active": false, "kinetic_energy": "H 91%", "motion": "bends H₄BO₄ groups"}, {"frequency_cm-1": 911, "symmetry": "Ag", "relative_intensity": null, "raman_active": true, "kinetic_energy": "H 48%, B 30%, O 22%"}, {"frequency_cm-1": 924, "symmetry": "Au", "relative_intensity": 17, "raman_active": false, "kinetic_energy": "B 40%, H 39%, O 21%", "motion": "stretches B–O antisymmetrically"}, {"frequency_cm-1": 933, "symmetry": "Ag", "relative_intensity": null, "raman_active": true, "kinetic_energy": "H 78%"}, {"frequency_cm-1": 943, "symmetry": "Au", "relative_intensity": 7, "raman_active": false, "kinetic_energy": "H 54%, B 33%"}, {"frequency_cm-1": 955, "symmetry": "Ag", "relative_intensity": null, "raman_active": true, "kinetic_energy": "B 56%, H 25%, O 19%", "motion": "stretches B–O antisymmetrically"}, {"frequency_cm-1": 956, "symmetry": "Au", "relative_intensity": 30, "raman_active": false, "kinetic_energy": "B 49%, H 35%, O 16%", "motion": "stretches B–O antisymmetrically"}, {"frequency_cm-1": 988, "symmetry": "Au", "relative_intensity": 21, "raman_active": false, "kinetic_energy": "H 42%, B 41%, O 16%"}, {"frequency_cm-1": 995, "symmetry": "Ag", "relative_intensity": null, "raman_active": true, "kinetic_energy": "B 56%, H 23%, O 21%", "motion": "stretches B–O antisymmetrically"}, {"frequency_cm-1": 1060, "symmetry": "Ag", "relative_intensity": null, "raman_active": true, "kinetic_energy": "H 52%, B 33%, O 15%", "motion": "bends H₄BO₄ groups"}, {"frequency_cm-1": 1118, "symmetry": "Au", "relative_intensity": 43, "raman_active": false, "kinetic_energy": "H 60%, B 24%, O 16%", "motion": "bends H₄BO₄ groups"}, {"frequency_cm-1": 1215, "symmetry": "Au", "relative_intensity": 25, "raman_active": false, "kinetic_energy": "H 76%", "motion": "bends H₄BO₄ groups"}, {"frequency_cm-1": 1261, "symmetry": "Ag", "relative_intensity": null, "raman_active": true, "kinetic_energy": "H 80%", "motion": "bends H₄BO₄ groups"}, {"frequency_cm-1": 1268, "symmetry": "Ag", "relative_intensity": null, "raman_active": true, "kinetic_energy": "H 85%", "motion": "bends H₄BO₄ groups"}, {"frequency_cm-1": 1272, "symmetry": "Au", "relative_intensity": 7, "raman_active": false, "kinetic_energy": "H 80%", "motion": "bends H₄BO₄ groups"}, {"frequency_cm-1": 1301, "symmetry": "Au", "relative_intensity": 21, "raman_active": false, "kinetic_energy": "H 81%", "motion": "bends H₄BO₄ groups"}, {"frequency_cm-1": 1317, "symmetry": "Ag", "relative_intensity": null, "raman_active": true, "kinetic_energy": "H 79%", "motion": "bends H₄BO₄ groups"}, {"frequency_cm-1": 3305, "symmetry": "Au", "relative_intensity": 83, "raman_active": false, "kinetic_energy": "H 94%", "motion": "stretches O–H"}, {"frequency_cm-1": 3319, "symmetry": "Ag", "relative_intensity": null, "raman_active": true, "kinetic_energy": "H 94%", "motion": "stretches O–H"}, {"frequency_cm-1": 3378, "symmetry": "Ag", "relative_intensity": null, "raman_active": true, "kinetic_energy": "H 94%", "motion": "stretches O–H"}, {"frequency_cm-1": 3395, "symmetry": "Au", "relative_intensity": 100, "raman_active": false, "kinetic_energy": "H 94%", "motion": "stretches O–H"}, {"frequency_cm-1": 3493, "symmetry": "Ag", "relative_intensity": null, "raman_active": true, "kinetic_energy": "H 94%", "motion": "stretches O–H"}, {"frequency_cm-1": 3511, "symmetry": "Au", "relative_intensity": 56, "raman_active": false, "kinetic_energy": "H 94%", "motion": "stretches O–H"}, {"frequency_cm-1": 3730, "symmetry": "Ag", "relative_intensity": null, "raman_active": true, "kinetic_energy": "H 94%", "motion": "stretches O–H"}, {"frequency_cm-1": 3730, "symmetry": "Au", "relative_intensity": 17, "raman_active": false, "kinetic_energy": "H 94%", "motion": "stretches O–H"}, {"frequency_cm-1": 3759, "symmetry": "Ag", "relative_intensity": null, "raman_active": true, "kinetic_energy": "H 94%", "motion": "stretches O–H"}, {"frequency_cm-1": 3766, "symmetry": "Au", "relative_intensity": 10, "raman_active": false, "kinetic_energy": "H 94%", "motion": "stretches O–H"}, {"frequency_cm-1": 3782, "symmetry": "Ag", "relative_intensity": null, "raman_active": true, "kinetic_energy": "H 94%", "motion": "stretches O–H"}, {"frequency_cm-1": 3798, "symmetry": "Au", "relative_intensity": 18, "raman_active": false, "kinetic_energy": "H 94%", "motion": "stretches O–H"}]}}, "ground_state": {"method": "r²SCAN", "program": "dft", "energy_above_hull_meV_per_atom": 7, "magnetic_order": "antiferromagnetic"}, "notes_on_the_results": {"notes": ["The second strongest line, at 3305 cm⁻¹, is 83% as strong as the strongest, so a small error could make them change places. No line or strength counts as a value, since the structure is unstable.", "The Born charges, as means over directions and each element's atoms, are 2.35 for Ca, 1.50 for Cu, 0.49 for H, 2.27 for B and −1.39 for O. A line's dipole needn't follow from the mean Born charges, since their principal values run from 0.76 to 1.94 for Cu, from 0.26 to 1.15 for H and from −2.07 to −1.00 for O.", "An imaginary frequency means that in r²SCAN the crystal would distort along that vibration. Moving the atoms along the vibration at 297i cm⁻¹ would lower the space group to P1.", "The remaining notes are on the crystal's structure and ground state.", "The crystal lies 7 meV per atom above another structure of this formula, a measured one (COD 1565024) in space group P-1 too but with its atoms arranged differently.", "Without a U, the gap in r²SCAN of a compound with moments on an open d shell can be several times too narrow."]}, "run_times": {"this_property": ["r²SCAN finite-difference Γ-point phonons with their ground state (58 atoms, 36 k-points, spin-polarised): 27 min on 16 vCPUs (AMD EPYC).", "r²SCAN single point with Berry-phase polarisation, 88 runs (58 atoms, 4×4×4 k-mesh, spin-polarised): 18 to 84 s each on 16 vCPUs (AMD EPYC), summing to 88 min.", "HSE06 single point (58 atoms, 12 k-points, spin-polarised): 38 s on 16 vCPUs (AMD EPYC).", "HSE06 DFPT permittivity and Born charges with their ground state (58 atoms, 12 k-points, further k-points of its own for the field's response, spin-polarised): 8.7 min on 32 vCPUs (AMD EPYC).", "Together these used 35 vCPU-hours."]}}